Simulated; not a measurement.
{"formula": "YbBi2", "space_group": "Cmcm", "property": "pair of antisites", "of": {"defect": "Bi and Yb on each other's sites", "charge": 0}, "method": {"name": "r²SCAN+rVV10 supercell, relaxed in a fixed cell", "program": "dft", "known_error": "It wasn't checked against measurement; in our tests larger cells changed it by up to 0.52 eV, and may change it by more where the two atoms aren't neighbours or leave their sites."}, "notes": ["Two nearby atoms of unlike elements, from among Bi and Yb, were exchanged in a supercell of 54 atoms that repeats every 10.8 Å, and all atoms were relaxed in the fixed cell.", "An element's sites are numbered in the order in which the structure lists them.", "The values leave out spin–orbit coupling.", "The remaining notes are on the crystal's structure and ground state.", "r²SCAN binds trivalent Yb too weakly, by about 0.6 eV for each Yb atom beyond its usual error, and divalent YbCl₂ by 0.4, in our tests against measurement. It also puts Yb's filled 4f levels too high, which narrows the gap of a compound of divalent Yb or closes it."], "caution": "Some of these results are doubtful; see the notes after them.", "structure": {"cell": {"a": 4.577, "b": 16.763, "c": 4.573}, "sites": [["Yb", "4c", 0, 0.0996, 0.25], ["Bi", "4c", 0, 0.4333, 0.25], ["Bi", "4c", 0, 0.7447, 0.25]], "relaxed_in": "r²SCAN+rVV10", "starting_structure": "a calculated one from the Materials Project"}, "values": {"energy_to_exchange_two_nearby_atoms_eV": 2.03}, "ground_state": {"method": "r²SCAN+rVV10", "program": "dft", "energy_above_hull_meV_per_atom": 0, "magnetic_order": "none"}, "notes_on_the_results": {"notes": ["Those differ slightly, which adds to the error of any difference between the runs, and can by itself fail a check.", "The cheapest pair is Bi2–Yb (3.34 Å), whose exchange takes 2.03 eV.", "The mean distance to the atoms that were nearest to each site goes from 3.32 to 3.44 Å with Yb on Bi2's site (5 Bi and 3 Yb, which end at 3.13 to 3.88 Å) and from 3.40 to 3.54 Å with Bi on Yb's site (9 Bi and 1 Yb, which end at 3.21 to 4.11 Å). Those atoms are each site's nearest before the swap, and needn't be so afterwards. The distances that shorten by 0.4 Å or more, to under 3.6 Å, are 2 Bi–Yb from 4.05 to 3.44 Å. One Bi atom moves by 0.7 Å.", "A learned potential (PET-OMat) gave DFT its first guesses, and found no other low minimum by pushing the atoms around this pair, leaving aside any in which it goes back. Also relaxed: Bi1–Yb (3.61 Å), 0.17 eV higher; Bi1–Yb (3.28 Å), 0.18 eV higher; Bi2–Yb (3.47 Å), 0.18 eV higher. Part of that comparison is only on the relaxation's coarser k-points.", "The remaining notes are on the crystal's structure and ground state.", "Spin–orbit coupling takes the ground state's density of states at the Fermi level from 0.53 to 0.81 per eV per atom. So large a change may come from a sharp peak, and is then unreliable."]}, "run_times": {"this_property": ["The learned potential PET-OMat, relaxations of a supercell with an antisite pair (54 atoms, 4 defect positions): 42 s on 16 vCPUs (Intel Xeon).", "r²SCAN+rVV10 relaxation in a fixed cell, 9 runs (54 atoms, 16 k-points): from 44 s (2 steps) to 3.6 min (9 steps) on 16 vCPUs (AMD EPYC), summing to 15 min.", "r²SCAN+rVV10 single point, 11 runs: from 9 s (6 atoms, 972 k-points) to 4.4 min (54 atoms, 16 k-points, spin-polarised) on 16 vCPUs, summing to 26 min.", "r²SCAN+rVV10 single point (6 atoms, 144 k-points): 11 s on 4 vCPUs (Intel Xeon).", "r²SCAN+rVV10 single point, 4 runs (54 atoms, 16 k-points, spin-polarised): 45 to 94 min each on 32 vCPUs (Intel Xeon), summing to 4.6 h.", "Together these used 159 vCPU-hours.", "Its runs, timed or not, include those on the perfect crystal."]}}